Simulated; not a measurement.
{"material": "amorphous SiO₂/largely crystalline HfO₂ with an oxide layer of Pb", "family": "dipole layers between amorphous silica and largely crystalline hafnia", "design": {"dopant": "Pb", "codopant": null, "share": 50}, "added_cations_1e14_per_cm2": {"Pb": 7.26}, "method": "Learned potentials made this structure. NEP89 quenched the two films, and PET-MAD relaxed them, and then, with every mass set to 25 u, melted the middle of the stack at 5000 K, held it at 3200 K for 4.5 ps, cooled it to 1400 K in 9 ps and then to 100 K, and relaxed it. r²SCAN at 500 eV (PAW, Γ point, dipole correction) then relaxed it for up to 12 steps, towards 0.12 eV/Å. Atoms tagged 0 stayed where the potentials put them, and those tagged 2 moved as one body. The undoped stacks' and crystalline oxides' values were calculated beforehand in the DFT code, with the same PAW files. A threshold shift is the vacuum step of a blank, which is the same stack with a layer of HfO₂, less this stack's.", "check_against_measurements": "This method missed its check: for six elements, differences between mean shifts were 0.32 V off, where 0.25 was allowed and predicting no change gives 0.44. That supports a large change's direction, and not its size. The other quantities are unchecked. No measured shift was compared for Pb.", "limits": "There is no silicon channel, gate metal or fixed charge, and the layer was put at the interface by hand. The potentials have no explicit long-range electrostatics. PET-MAD's energies favour large dipoles more than r²SCAN's do, so it probably exaggerates differences between layers. The slab's free faces can set its gap. The melt's height is fixed by an assumed volume for each oxide, which the added thickness mostly repeats.", "note": "This is one small glass. Its step scatters from glass to glass by 0.6 to 1.2 V, depending on the layer, so only the mean of many is a prediction. A state's shares are as the DFT code divides it among the atoms, and another division would give other shares.", "zero_of_the_shifts": "The blank only adds HfO₂ to HfO₂, which should shift nothing, yet its vacuum step lies 0.26 ± 0.05 V from that of the stack with no layer, for an unknown cause. So the zero of these shifts is unsure by about that much, and those from the blank were mostly more negative than the measured ones.", "threshold_shift_of_all_cells_V": {"mean": -0.876, "standard_error": 0.071, "cells": 128, "mean_from_the_stack_with_no_layer": -0.611}, "r2SCAN": {"vacuum_step_hafnia_less_silica_eV": -0.435, "slab_gap_eV": 3.232, "highest_filled_state_shares": {"O": 0.7, "Si": 0.01, "Hf": 0.02, "Pb": 0.27}, "lowest_empty_state_shares": {"O": 0.38, "Si": 0.01, "Hf": 0.03, "Pb": 0.58}, "threshold_shift_V": -0.983, "largest_force_left_eV_per_angstrom": 0.608, "dopants": {"Pb": {"effective_coordination_number": 3.61, "oxygen_bond_angstrom": 2.353, "share_of_its_oxygens_on_Si": 0.35, "share_of_its_oxygens_on_Hf": 0.65}}, "Si_O_Si_bridges": 45, "oxygens_on_one_Si": 6, "O_O_bonds": 0}, "structure_from_the_learned_potentials": {"cell_angstrom": [10.5, 10.5, 30.0], "elements": "O O O O O O Si O O O O O Si Si O O Si O O Si O O Si Si O O O Si O Si Si O O O O O Si O O O Si O O Si Si Si O Si Si Si Si Si O O Si Si O O O O O Si O O Si O O O O O O O Hf O Hf Hf O Hf Hf Hf O Hf O O O O O O O Hf Hf O Hf Hf O O O O Hf O O O Hf O O O O Hf O O O O O Hf O O O Hf Hf Hf O Hf O O O Hf Hf O O O O O O O O O O Hf Hf O O O Hf O Pb Pb Pb Pb O O Pb O Pb O Pb O O O Pb O", "tags": "1101110100001111010000111111010101100110101000101111100111111001100000012111212122221221212121112122112121121112211121111222212211221222212111221111111111111111", "positions_angstrom": [[8.048, 4.444, 11.513], [4.136, 8.934, 12.77], [5.738, 10.232, 6.471], [3.256, 5.88, 13.579], [4.296, 3.863, 13.08], [1.252, 2.292, 13.411], [6.43, 6.566, 7.699], [10.038, 6.2, 11.473], [1.25, 0.537, 7.584], [0.655, 1.933, 5.463], [3.642, 8.702, 6.909], [6.142, 5.999, 9.221], [5.867, 1.089, 11.723], [4.916, 6.488, 10.161], [10.069, 1.216, 9.211], [4.708, 1.548, 10.638], [0.728, 7.141, 8.1], [2.246, 1.832, 9.647], [9.621, 7.134, 5.553], [8.644, 1.46, 8.438], [10.139, 5.967, 7.857], [3.02, 0.403, 5.791], [3.226, 4.876, 12.24], [4.522, 5.06, 14.318], [8.244, 6.292, 13.484], [9.948, 2.729, 11.389], [10.191, 8.648, 12.165], [0.543, 3.345, 12.468], [0.461, 9.756, 5.358], [7.053, 7.107, 14.234], [0.999, 1.764, 8.62], [4.003, 5.375, 10.909], [2.16, 6.698, 7.447], [0.737, 7.531, 9.667], [7.278, 1.912, 11.726], [4.944, 6.432, 6.984], [1.363, 0.512, 5.967], [8.01, 2.615, 9.423], [4.478, 4.334, 15.719], [7.773, 0.113, 8.212], [3.503, 0.79, 9.834], [8.379, 9.39, 6.041], [5.811, 6.056, 14.3], [7.14, 9.61, 7.098], [4.124, 10.233, 6.848], [3.674, 7.267, 7.62], [6.151, 10.015, 11.319], [10.28, 2.947, 6.448], [0.451, 7.512, 11.246], [0.212, 9.059, 13.698], [2.671, 9.127, 12.118], [8.346, 2.909, 10.996], [0.351, 7.802, 14.725], [0.056, 8.493, 7.504], [9.87, 8.713, 6.052], [5.617, 8.733, 12.132], [1.72, 9.747, 13.311], [2.009, 7.675, 11.771], [5.304, 1.1, 13.218], [9.756, 10.169, 14.42], [10.045, 4.398, 13.287], [9.252, 5.818, 6.501], [8.962, 2.128, 6.986], [5.622, 7.402, 11.26], [9.035, 5.369, 12.43], [9.746, 4.379, 5.857], [3.961, 7.389, 9.215], [6.796, 8.162, 7.762], [7.65, 5.815, 6.906], [4.055, 0.388, 8.342], [0.745, 3.134, 7.764], [2.904, 10.075, 10.79], [5.209, 6.698, 23.112], [8.72, 4.249, 20.574], [5.212, 0.533, 19.191], [8.745, 5.726, 19.108], [5.208, 2.814, 24.585], [6.941, 8.393, 20.488], [3.458, 4.11, 24.215], [1.638, 0.388, 19.202], [1.709, 2.814, 24.588], [6.96, 9.361, 24.213], [10.459, 0.331, 22.827], [6.958, 2.86, 22.631], [6.9, 9.833, 18.914], [5.211, 8.066, 24.583], [5.208, 0.006, 24.637], [1.643, 1.719, 20.979], [3.457, 2.859, 22.63], [1.687, 5.832, 19.189], [3.459, 9.36, 24.213], [8.676, 6.964, 20.946], [6.956, 4.11, 24.215], [0.013, 3.122, 20.443], [8.638, 9.514, 20.751], [5.097, 1.616, 17.266], [3.459, 0.332, 22.823], [1.759, 4.272, 20.683], [8.707, 6.696, 23.113], [10.462, 8.11, 22.626], [10.366, 9.746, 19.005], [8.632, 0.563, 17.04], [10.459, 9.358, 24.214], [7.056, 1.854, 18.99], [3.46, 5.582, 22.826], [9.055, 5.916, 17.046], [5.241, 1.72, 20.889], [1.708, 6.696, 23.111], [5.185, 9.513, 20.724], [1.736, 9.476, 20.671], [3.539, 4.485, 18.809], [8.709, 8.065, 24.584], [8.708, 0.007, 24.642], [6.998, 3.153, 20.529], [5.217, 4.273, 20.773], [1.746, 6.964, 20.914], [10.46, 2.858, 22.633], [8.688, 0.455, 19.219], [10.39, 8.395, 20.564], [3.423, 3.146, 20.561], [8.725, 1.727, 20.931], [5.21, 1.447, 23.112], [3.46, 8.109, 22.628], [1.708, 5.256, 24.638], [5.208, 5.256, 24.64], [5.244, 5.736, 19.37], [1.708, 1.446, 23.115], [8.71, 2.815, 24.588], [3.616, 7.036, 18.987], [6.849, 4.463, 18.767], [8.705, 5.256, 24.641], [6.957, 5.582, 22.825], [10.386, 7.054, 19.098], [6.962, 8.111, 22.627], [1.708, 8.064, 24.582], [6.961, 0.334, 22.825], [1.71, 0.005, 24.64], [3.496, 8.395, 20.507], [10.458, 4.11, 24.217], [7.48, 7.914, 15.561], [5.219, 6.961, 20.995], [6.925, 6.974, 19.011], [8.711, 1.447, 23.116], [10.456, 5.582, 22.827], [0.414, 5.473, 15.8], [9.525, 8.15, 16.848], [2.932, 8.53, 16.8], [0.059, 1.295, 16.116], [0.078, 4.541, 18.864], [0.0, 1.765, 18.92], [3.237, 2.922, 17.1], [3.527, 9.733, 18.815], [3.374, 1.69, 14.08], [1.617, 0.013, 17.103], [7.497, 10.235, 15.094], [3.301, 1.751, 19.114], [1.783, 4.277, 11.829], [6.646, 8.416, 13.327], [6.908, 2.861, 16.961], [1.672, 6.635, 17.233]]}, "structure_after_r2SCAN": {"cell_angstrom": [10.5, 10.5, 30.0], "elements": "O O O O O O Si O O O O O Si Si O O Si O O Si O O Si Si O O O Si O Si Si O O O O O Si O O O Si O O Si Si Si O Si Si Si Si Si O O Si Si O O O O O Si O O Si O O O O O O O Hf O Hf Hf O Hf Hf Hf O Hf O O O O O O O Hf Hf O Hf Hf O O O O Hf O O O Hf O O O O Hf O O O O O Hf O O O Hf Hf Hf O Hf O O O Hf Hf O O O O O O O O O O Hf Hf O O O Hf O Pb Pb Pb Pb O O Pb O Pb O Pb O O O Pb O", "tags": "1101110100001111010000111111010101100110101000101111100111111001100000012111212122221221212121112122112121121112211121111222212211221222212111221111111111111111", "positions_angstrom": [[8.267, 4.467, 11.517], [4.279, 8.982, 12.762], [5.738, 10.232, 6.471], [3.336, 5.873, 13.608], [4.561, 3.946, 13.112], [1.366, 2.183, 13.501], [6.43, 6.566, 7.699], [10.306, 6.177, 11.583], [1.25, 0.537, 7.584], [0.655, 1.933, 5.463], [3.642, 8.702, 6.909], [6.142, 5.999, 9.221], [5.855, 1.193, 11.717], [4.921, 6.498, 10.159], [10.078, 1.198, 9.195], [4.764, 1.664, 10.561], [0.728, 7.141, 8.1], [2.251, 1.839, 9.638], [9.621, 7.134, 5.553], [8.644, 1.46, 8.438], [10.139, 5.967, 7.857], [3.02, 0.403, 5.791], [3.382, 4.813, 12.304], [4.693, 5.151, 14.292], [8.443, 6.282, 13.508], [10.042, 2.631, 11.479], [10.341, 8.707, 12.077], [0.686, 3.24, 12.541], [0.461, 9.756, 5.358], [7.22, 7.176, 14.117], [0.999, 1.764, 8.62], [4.055, 5.38, 10.934], [2.16, 6.698, 7.447], [0.785, 7.519, 9.656], [7.276, 2.015, 11.805], [4.944, 6.432, 6.984], [1.363, 0.512, 5.967], [8.069, 2.596, 9.482], [4.68, 4.584, 15.79], [7.773, 0.113, 8.212], [3.561, 0.863, 9.809], [8.379, 9.39, 6.041], [5.944, 6.182, 14.187], [7.14, 9.61, 7.098], [4.124, 10.233, 6.848], [3.674, 7.267, 7.62], [6.2, 10.134, 11.263], [10.28, 2.947, 6.448], [0.607, 7.53, 11.246], [0.349, 9.258, 13.559], [2.848, 9.152, 12.018], [8.446, 2.893, 11.058], [0.682, 8.128, 14.649], [0.056, 8.493, 7.504], [9.87, 8.713, 6.052], [5.747, 8.805, 12.047], [1.87, 9.902, 13.104], [2.175, 7.71, 11.716], [5.179, 1.136, 13.159], [9.835, 10.342, 14.178], [10.215, 4.334, 13.337], [9.252, 5.818, 6.501], [8.962, 2.128, 6.986], [5.632, 7.493, 11.163], [9.253, 5.345, 12.481], [9.746, 4.379, 5.857], [3.961, 7.389, 9.215], [6.796, 8.162, 7.762], [7.65, 5.815, 6.906], [4.055, 0.388, 8.342], [0.745, 3.134, 7.764], [3.074, 10.08, 10.706], [5.005, 6.784, 22.836], [8.518, 4.31, 20.284], [5.006, 0.589, 18.89], [8.457, 5.827, 18.918], [5.004, 2.9, 24.309], [6.728, 8.488, 20.224], [3.254, 4.196, 23.939], [1.488, 0.421, 18.887], [1.505, 2.9, 24.312], [6.756, 9.447, 23.937], [10.255, 0.417, 22.551], [6.754, 2.946, 22.355], [6.68, 9.894, 18.636], [5.007, 8.152, 24.307], [5.004, 0.092, 24.361], [1.46, 1.789, 20.686], [3.252, 2.945, 22.354], [1.513, 5.882, 18.996], [3.255, 9.446, 23.937], [8.46, 7.055, 20.682], [6.752, 4.196, 23.939], [-0.195, 3.14, 20.166], [8.447, 9.582, 20.459], [4.948, 1.718, 16.964], [3.255, 0.418, 22.547], [1.54, 4.344, 20.429], [8.502, 6.782, 22.837], [10.258, 8.196, 22.351], [10.206, 9.766, 18.725], [8.554, 0.423, 16.806], [10.255, 9.444, 23.938], [6.903, 1.918, 18.699], [3.256, 5.668, 22.55], [8.731, 5.95, 16.884], [5.018, 1.804, 20.575], [1.504, 6.782, 22.835], [4.994, 9.609, 20.473], [1.547, 9.556, 20.405], [3.323, 4.551, 18.567], [8.505, 8.151, 24.308], [8.504, 0.093, 24.366], [6.787, 3.193, 20.24], [5.006, 4.352, 20.509], [1.548, 7.06, 20.668], [10.255, 2.944, 22.357], [8.498, 0.491, 18.931], [10.214, 8.466, 20.3], [3.214, 3.196, 20.283], [8.542, 1.801, 20.659], [5.006, 1.533, 22.836], [3.256, 8.195, 22.352], [1.504, 5.342, 24.362], [5.004, 5.342, 24.364], [5.016, 5.802, 19.118], [1.504, 1.532, 22.839], [8.506, 2.901, 24.312], [3.353, 7.088, 18.722], [6.614, 4.519, 18.513], [8.501, 5.342, 24.365], [6.753, 5.668, 22.549], [10.206, 7.062, 18.876], [6.758, 8.197, 22.351], [1.504, 8.15, 24.306], [6.757, 0.42, 22.549], [1.505, 0.091, 24.364], [3.305, 8.492, 20.227], [10.254, 4.196, 23.941], [7.612, 8.058, 15.397], [4.997, 7.053, 20.712], [6.702, 7.034, 18.772], [8.506, 1.533, 22.84], [10.252, 5.668, 22.551], [-0.031, 4.846, 16.166], [9.643, 8.137, 16.618], [2.538, 8.278, 16.272], [-0.069, 1.438, 15.979], [-0.093, 4.535, 18.544], [-0.2, 1.797, 18.634], [3.162, 3.11, 16.804], [3.348, 9.829, 18.568], [3.305, 1.215, 14.259], [1.458, 0.038, 16.792], [7.559, 10.334, 14.884], [3.072, 1.869, 18.762], [1.964, 4.126, 11.915], [6.898, 8.424, 13.096], [6.727, 3.031, 16.669], [1.416, 6.436, 16.943]]}, "run_times": ["melt and quench of 2 cells with the learned potential PET-MAD, 64 runs (160 atoms): 1,930 to 5,071 s each on 4 vCPUs (AMD EPYC, Intel Xeon).", "r²SCAN relaxation, 128 runs (160 atoms): 90 to 915 s each on 16 vCPUs (AMD EPYC, Intel Xeon).", "HSE06 single point, 4 runs (160 atoms): 415 to 471 s each on 16 vCPUs (AMD EPYC)."]}